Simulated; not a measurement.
{"formula": "Y2Ir5Ga4", "space_group": "Fmmm", "property": "Bader charges", "method": {"name": "r²SCAN, with Bader's analysis of the density", "program": "our DFT code", "known_error": "In our tests on over 100 crystals, our DFT code's and VASP's mean charges of an element differed by 0.01 e in the median, and by about 0.3 e at most, in perchlorates, where our DFT code's match a calculation with all the electrons."}, "notes": ["Sites are numbered by element in the order of the structure's list, and are given only where an element's atoms differ by 0.05 e or more.", "A Bader charge is not an oxidation state: in a salt it's usually smaller, and in an alloy it also counts how the atoms share the space.", "Our own script averages the atoms' charges, and gives any maximum of the density on a bond between two like atoms of a non-metal or metalloid to those atoms.", "Electrons between the atoms, as in an electride, count as an atom's unless the density has a maximum there.", "The values leave out spin–orbit coupling."], "values": {"mean_charges_e": {"Y": 1.87, "Ir": -1.1, "Ga": 0.44}, "charges_of_unlike_sites_e": {"Ir1": -1.11, "Ir2": -0.98, "Ir3": -1.21}, "mean_basin_volumes_Å3": {"Y": 15.7, "Ir": 22.6, "Ga": 13.4}}, "structure": {"cell": {"a": 5.614, "b": 9.458, "c": 14.898}, "sites": [["Y", "8i", 0, 0, 0.3803], ["Ir", "4a", 0, 0, 0], ["Ir", "8e", 0.25, 0.25, 0], ["Ir", "8f", 0.25, 0.25, 0.25], ["Ga", "16m", 0, 0.1562, 0.131]], "relaxed_in": "r²SCAN", "starting_structure": "a calculated one from the Alexandria database"}, "ground_state": {"method": "r²SCAN", "program": "our DFT code", "energy_above_hull_meV_per_atom": 75, "magnetic_order": "none"}, "run_times": {"this_property": ["Our DFT code, r²SCAN single point with Bader charges (11 atoms, 448 k-points): 84 s on 4 vCPUs (Intel Xeon)."]}}